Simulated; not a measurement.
{"formula": "NaEuPO4", "space_group": "Cmcm", "property": "refractive index and optical absorption", "method": {"name": "r²SCAN by independent particles, moved to HSE06's gap, without excitons, local fields, phonons or spin–orbit coupling", "program": "dft", "known_error": "We have no test on magnets, and in our tests on 54 other crystals with direct gaps over 1.2 eV, it missed the refractive index measured below the gap by 3% on average."}, "notes": ["The onsets share the error of HSE06's gap. In our tests on three rock-salt chalcogenides of divalent europium, HSE06's gap was 1 to 1.5 eV narrower than the measured one, and we have no test on its other compounds.", "The remaining notes are on the crystal's structure and ground state.", "r²SCAN can make the volume of a compound of divalent Eu 5% too small.", "r²SCAN puts europium's filled 4f states too high, so the real gap may be much wider than r²SCAN's.", "r²SCAN can choose the wrong magnetic order, or give one to a crystal that really has none."], "caution": "Some of these results are doubtful; see the notes after them.", "structure": {"cell": {"a": 5.823, "b": 9.228, "c": 7.28}, "sites": [["Na", "4c", 0, 0.3225, 0.25], ["Eu", "4a", 0, 0, 0], ["P", "4c", 0, 0.6464, 0.25], ["O", "8f", 0, 0.2606, 0.5758], ["O", "8g", 0.2154, 0.5455, 0.25]], "relaxed_in": "r²SCAN", "starting_structure": "a calculated one from the Open Quantum Materials Database"}, "values": {"refractive_index_at_long_wavelengths": 1.68, "electronic_permittivity": 2.82, "refractive_index_at_589_nm": 1.73, "refractive_index_at_589_nm_by_polarisation": {"along a": 1.68, "along b": 1.68, "along c": 1.83}, "birefringence_at_long_wavelengths": 0.094, "birefringence_at_589_nm": 0.155, "abbe_number": null, "onset_of_direct_absorption_at_1_per_μm_eV": 2.87, "onset_above_band_gap_eV": 0.49, "onset_of_direct_absorption_at_10_per_μm_eV": 3.33, "direct_absorption_at_589_nm_per_μm": 0, "efficiency_of_an_ideal_solar_cell_0.5_μm_thick_by_direct_absorption_percent": 6.1}, "ground_state": {"method": "r²SCAN", "program": "dft", "energy_above_hull_meV_per_atom": 58, "magnetic_order": "ferromagnetic", "kind_of_order_is_decided_in_this_method": false}, "notes_on_the_results": {"notes": ["Every transition is moved up by 2.10 eV, which makes the least direct gap 2.38 eV, as in HSE06. That is also its band gap.", "The transition across r²SCAN's least direct gap, at Γ, is forbidden or nearly so: its Kane energy 2|p|²/m is under 0.01 eV. No transition at that point up to 3.0 eV higher has a mean Kane energy of 1 eV.", "Direct absorption that is under 1 per μm, but can still matter in a thick piece, begins at the least direct gap of 2.38 eV.", "Some polarisation reaches 1 per μm at 2.85 eV, and at 3.13 eV all of them do, a spread of 0.28 eV. By axis, it is first reached at 3.02 eV along a, 3.13 eV along b and 2.85 eV along c.", "Up to 9 eV, the mean ε₂, smoothed by 0.1 eV, has peaks of 1.1 at 3.4 eV, 0.65 at 4.1 eV and 1.0 at 5.0 eV.", "The mean index rises by 0.0607 from 656 to 486 nm, for an Abbe number of 12.0, which doesn't count, since the crystal absorbs at or near those wavelengths.", "Sunlight (AM1.5G) offers 7.8 mA/cm² above the band gap of 2.38 eV, of which a film 500 nm thick on a mirror, with no reflection at its front, absorbs 3.2. With only the radiative loss of a perfect absorber with that gap, a film's efficiency would be 6.1%. That is as uncertain as the absorption near the edge.", "The shift exceeds the gap that it corrects, so the strength of the absorption near the edge is uncertain. Where that absorption is strong, the index is uncertain too, even at long wavelengths. In a magnet one shift for all transitions is crude, and those within an ion's own shell, which colour many such crystals, are missing. Local fields, which are strong in a molecule or a molecular ion, would lower the index most along its bonds, and can halve the birefringence. r²SCAN misplaces the f levels of Eu, so the transitions from or to them are unreliable.", "The remaining notes are on the crystal's structure and ground state.", "Another structure of this formula, one built by analogy with a form of NaSrPO₄, in space group Pnma, lies 40 meV per atom below the crystal.", "The magnetic order is undecided, since the lowest states are too close to rank with confidence.", "The gap depends on the order: in r²SCAN and on the same k-points, another state, with opposed spins and no net moment, has a gap that is 0.11 eV wider."]}, "run_times": {"this_property": ["HSE06 single point with band energies (14 atoms, 45 k-points, bands at 6 k-points, spin-polarised): 17 s on 16 vCPUs (AMD EPYC).", "r²SCAN single point with independent-particle optics (14 atoms, 192 k-points, 96-point k-mesh for the optics, 129 bands, k·p interpolation between the k-points, spin-polarised): 36 s on 16 vCPUs (AMD EPYC).", "r²SCAN single point with independent-particle optics (14 atoms, 192 k-points, 1 k-point for the optics, 41 empty bands, spin-polarised): 19 s on 16 vCPUs (AMD EPYC).", "Together these used 19 vCPU-minutes."]}}